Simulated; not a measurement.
{"material": "VP on β-Ga₂O₃(001)", "family": "contacts to zinc oxide and gallium oxide", "design": {"semiconductor": "beta-Ga2O3", "face": "(001)", "contact": "VP"}, "name": "VP on β-Ga₂O₃(001)", "semiconductor": "beta-Ga2O3", "semiconductor_face": "(001)", "contact": "VP", "contact_structure": "relaxed from COD 1539250", "contact_space_group": "P6_3/mmc", "spin": "none, so any magnetic order is left out", "terminating_element": null, "segregated_element": null, "method": "Periodic cells of alternating semiconductor and contact, each with two interfaces and its own orientation of the contact, which takes the strain. The learned potential PET-MAD chose each cell's endings and arrangement. The DFT code then relaxed all but the semiconductor's middle in r²SCAN (PAW, 480 eV). A barrier joins r²SCAN's Fermi level to the bulk's HSE06 band edges through the electrostatic potential in that middle. It and the interface energy are means of the cell's two interfaces. The interface energy is against the bulk semiconductor and the strained contact, whose strain energy is the learned potential's, at the chemical potentials given, which are in the middle of any range that is left free, and against the pure element for any added atoms. That with no reservoir has each cell at the potentials that favour it least, of those that the two crystals allow. A relaxation has settled once its forces are under 0.12 eV/Å and the next step promises under 0.03 eV, or once they are under 0.35 eV/Å and two steps have gained under 0.03 eV.", "check_against_measurements": {"summary": "This method failed its comparison with measurements on such contacts. Against published electron barriers of 28 contacts on ZnO and β-Ga₂O₃, it was 0.57 eV off (root mean square), and 0.28 eV too low on average. The difference between two contacts was 0.75 eV off, which is worse than the 0.25 eV of predicting none, as it makes barriers vary with the metal far more than measured ones do. Compounds and interface energies are unchecked. That comparison came before the search was made to favour stoichiometric faces, and a rerun of most of its cases was still worse than predicting none. The calculated gaps of ZnO and β-Ga₂O₃ are only 2.50 and 4.19 eV, against a measured 3.35 (as quoted in Allen's thesis, University of Canterbury, 2008) and 4.88 (as quoted by Mock et al., Physical Review B 96, 245205, 2017), so hole barriers are probably too low. So these values are this method's, and aren't known to be a real contact's.", "properties": {}}, "notes": ["every interface is clean and at 0 K; the search lets the outer 3 to 4 Å of each crystal mix, which for a reactive metal can take up most or all of the contact, as that may be only 11 Å thick", "the search is short and can miss the lowest arrangement, and the barriers have no image lowering or band bending", "the k-mesh is shifted to leave out the zone's centre, so states at a band's very edge aren't sampled; a negative barrier means that the Fermi level lies in the band, and its size is rough", "in choosing the cells, any more or less O than a stoichiometric face has was priced at whichever end of the semiconductor's range of chemical potentials favours it least"], "caution": "Some of these results are doubtful; see the notes after them.", "electron_barrier_eV": 0.03, "hole_barrier_eV": 4.16, "hse06_band_gap_eV": 4.19, "interface_energy_J_per_m2": 1.26, "interface_energy_with_no_reservoir_J_per_m2": 2.49, "values_are": "means over the cells", "cells_without_a_result": 0, "barrier_standard_error_eV": 0.16, "barrier_standard_error_is": "from the 0.27 eV by which such a contact's cells usually scatter", "chemical_potentials_against_the_elements_eV": {"Ga": -2.61, "O": -1.74, "V": -0.89, "P": -0.89}, "cells": [{"contact_face": "(10-10)", "contact_strains_percent": [-1.0, -3.5], "area_angstrom2": 74.5, "formula": "Ga64O103P32V40", "electron_barrier_eV": -0.09, "hole_barrier_eV": 4.28, "interface_energy_J_per_m2": 0.28, "rough_electron_barriers_at_the_semiconductors_upper_and_lower_faces_from_the_field_in_its_middle_eV": [-0.21, 0.02], "k_mesh": [4, 2, 1], "largest_force_eV_per_angstrom": 0.078, "relaxation_settled": true, "thickest_mixed_layer_angstrom": 0.0, "contact_atoms": 72, "contact_atoms_over_3.6_angstrom_from_the_semiconductors": 41, "structure_from_the_learned_potential": {"lattice_angstrom": [[-6.077, 0.0, 0.0], [0.0, -12.256, 0.0], [1.523, 4.064, 36.195]], "species": ["V", "V", "V", "V", "V", "V", "V", "V", "P", "P", "P", "P", "P", "P", "P", "P", "V", "V", "V", "V", "V", "V", "V", "V", "O", "O", "O", "O", "O", "O", "O", "Ga", "O", "O", "Ga", "Ga", "O", "O", "Ga", "Ga", "Ga", "Ga", "Ga", "O", "O", "O", "O", "O", "O", "O", "O", "Ga", "Ga", "Ga", "Ga", "O", "O", "O", "O", "Ga", "Ga", "Ga", "Ga", "O", "O", "O", "O", "O", "O", "O", "O", "Ga", "Ga", "Ga", "Ga", "O", "O", "O", "O", "Ga", "Ga", "Ga", "Ga", "O", "O", "O", "O", "O", "O", "O", "O", "Ga", "Ga", "Ga", "Ga", "O", "O", "O", "O", "Ga", "Ga", "Ga", "Ga", "O", "O", "O", "O", "O", "O", "O", "O", "Ga", "Ga", "Ga", "Ga", "O", "O", "O", "O", "Ga", "Ga", "Ga", "Ga", "O", "O", "O", "O", "O", "O", "O", "O", "Ga", "Ga", "Ga", "Ga", "O", "O", "O", "O", "Ga", "Ga", "Ga", "Ga", "O", "O", "O", "O", "O", "O", "O", "O", "Ga", "Ga", "Ga", "Ga", "O", "O", "O", "O", "Ga", "Ga", "Ga", "Ga", "O", "O", "O", "O", "O", "O", "O", "O", "Ga", "Ga", "Ga", "Ga", "O", "O", "Ga", "Ga", "Ga", "Ga", "O", "O", "O", "O", "O", "O", "O", "O", "O", "O", "V", "V", "V", "V", "V", "V", "V", "V", "P", "P", "P", "P", "P", "P", "P", "P", "V", "V", "V", "V", "V", "V", "V", "V", "P", "P", "P", "P", "P", "P", "P", "P", "V", "V", "V", "V", "V", "V", "V", "V", "P", "P", "P", "P", "P", "P", "P", "P"], "cartesian_positions_angstrom": [[-6.076, -9.606, -15.318], [-3.044, -9.61, -15.315], [-6.08, -3.495, -15.256], [-3.042, -3.494, -15.253], [-6.081, -0.358, -15.246], [-3.042, -0.355, -15.24], [-3.04, -6.545, -15.199], [-0.005, -6.546, -15.199], [-4.561, -1.921, -14.428], [-1.522, -1.922, -14.42], [-1.523, -8.118, -14.343], [-4.557, -8.105, -14.304], [-3.057, -4.979, -13.374], [-6.057, -4.979, -13.373], [-6.078, -11.125, -13.313], [-3.054, -11.146, -13.296], [-3.045, -8.769, -12.692], [-6.07, -8.749, -12.69], [-1.52, -3.32, -12.642], [-4.556, -3.299, -12.638], [-4.606, -0.542, -12.514], [-1.483, -0.534, -12.505], [-1.52, -6.551, -12.41], [-4.558, -6.603, -12.33], [-3.029, -2.091, -11.842], [-0.007, -2.078, -11.838], [-1.524, -8.326, -11.526], [-3.058, -6.151, -10.795], [-6.065, -6.15, -10.792], [-4.564, -0.062, -10.676], [-1.518, -12.273, -10.671], [-4.559, -8.798, -10.392], [-1.517, -3.807, -10.224], [-4.557, -3.799, -10.224], [-3.037, -2.74, -10.08], [-6.075, -2.743, -10.075], [-6.019, -9.96, -9.95], [-3.098, -9.962, -9.955], [-1.521, -9.067, -9.821], [-1.521, -5.744, -9.579], [-3.058, -11.849, -9.55], [-6.062, -11.846, -9.54], [-4.56, -5.751, -9.541], [-4.558, -7.614, -8.859], [-3.033, -1.477, -8.786], [-0.008, -1.479, -8.782], [-1.522, -7.575, -8.761], [-3.037, -5.477, -8.223], [-0.001, -5.476, -8.221], [-1.52, -11.639, -8.144], [-4.557, -11.674, -8.131], [-6.07, -7.418, -7.414], [-3.046, -7.418, -7.413], [-1.52, -1.28, -7.394], [-4.558, -1.28, -7.381], [-4.558, -3.224, -7.238], [-1.52, -3.225, -7.239], [-3.023, -9.337, -7.169], [-0.017, -9.337, -7.168], [-4.558, -10.312, -6.832], [-3.038, -4.195, -6.822], [-0.002, -4.194, -6.821], [-1.52, -10.341, -6.779], [-4.558, -7.025, -6.287], [-3.034, -0.933, -6.267], [-1.519, -7.014, -6.273], [-0.005, -0.932, -6.267], [-4.558, -10.764, -5.063], [-3.04, -4.633, -5.062], [-1.52, -10.796, -5.033], [0.001, -4.633, -5.061], [-4.557, -7.505, -4.484], [-3.038, -1.377, -4.484], [-1.519, -7.505, -4.484], [0.0, -1.377, -4.484], [-4.557, -2.371, -4.196], [-3.038, -8.498, -4.196], [-1.519, -2.371, -4.196], [0.0, -8.498, -4.196], [-4.557, -4.28, -3.866], [-3.038, -10.408, -3.866], [-1.519, -4.28, -3.866], [0.0, -10.408, -3.866], [-4.557, -6.171, -3.178], [-3.038, -0.043, -3.178], [-1.519, -6.171, -3.178], [0.0, -0.043, -3.178], [-4.557, -10.242, -2.462], [-3.038, -4.115, -2.462], [-1.519, -10.242, -2.462], [0.0, -4.115, -2.462], [-4.557, -12.133, -1.775], [-3.038, -6.005, -1.775], [-1.519, -12.133, -1.775], [0.0, -6.005, -1.775], [-4.557, -1.787, -1.445], [-3.038, -7.915, -1.445], [-1.519, -1.787, -1.445], [0.0, -7.915, -1.445], [-4.557, -8.908, -1.156], [-3.038, -2.78, -1.156], [-1.519, -8.908, -1.156], [0.0, -2.78, -1.156], [-4.557, -5.652, -0.616], [-3.038, -11.78, -0.616], [-1.519, -5.652, -0.616], [0.0, -11.78, -0.616], [-4.557, -9.376, 0.616], [-3.038, -3.248, 0.616], [-1.519, -9.376, 0.616], [0.0, -3.248, 0.616], [-4.557, -6.119, 1.156], [-3.038, -12.247, 1.156], [-1.519, -6.119, 1.156], [0.0, -12.247, 1.156], [-4.557, -0.985, 1.445], [-3.038, -7.113, 1.445], [-1.519, -0.985, 1.445], [0.0, -7.113, 1.445], [-4.557, -2.894, 1.775], [-3.038, -9.022, 1.775], [-1.519, -2.894, 1.775], [0.0, -9.022, 1.775], [-4.557, -4.785, 2.462], [-3.038, -10.913, 2.462], [-1.519, -4.785, 2.462], [0.0, -10.913, 2.462], [-4.557, -8.857, 3.178], [-3.038, -2.729, 3.178], [-1.519, -8.857, 3.178], [0.0, -2.729, 3.178], [-4.557, -10.747, 3.866], [-3.038, -4.619, 3.866], [-1.519, -10.747, 3.866], [0.0, -4.619, 3.866], [-4.557, -0.401, 4.196], [-3.038, -6.529, 4.196], [-1.519, -0.401, 4.196], [0.0, -6.529, 4.196], [-4.557, -7.522, 4.484], [-3.038, -1.394, 4.484], [-1.519, -7.522, 4.484], [0.0, -1.394, 4.484], [-4.557, -4.27, 5.07], [-3.038, -10.375, 5.05], [-1.519, -4.269, 5.07], [0.0, -10.376, 5.05], [-4.558, -7.959, 6.272], [-3.038, -1.897, 6.272], [-1.519, -7.958, 6.273], [-0.0, -1.897, 6.272], [0.002, -10.826, 6.806], [-3.036, -10.826, 6.806], [-4.556, -4.704, 6.833], [-1.517, -4.704, 6.833], [-4.556, -11.834, 7.162], [-1.518, -11.834, 7.162], [0.001, -5.676, 7.245], [-3.037, -5.676, 7.246], [-0.0, -7.611, 7.39], [-3.038, -7.611, 7.39], [-1.519, -1.514, 7.396], [-4.557, -1.514, 7.395], [-6.076, -9.486, 8.132], [-3.038, -9.486, 8.132], [-4.556, -3.42, 8.236], [-1.518, -3.42, 8.236], [0.001, -1.326, 8.79], [-3.036, -1.326, 8.79], [-4.556, -7.412, 8.804], [-1.518, -7.414, 8.812], [-4.557, -9.271, 9.541], [-1.519, -9.266, 9.558], [0.003, -3.17, 9.616], [-3.036, -3.17, 9.616], [-4.557, -11.165, 9.888], [-1.519, -11.162, 9.889], [-6.077, -12.161, 9.944], [-3.038, -12.161, 9.944], [-4.556, -6.17, 10.127], [-1.518, -6.169, 10.134], [-3.039, -5.112, 10.243], [-6.073, -5.112, 10.242], [-3.046, -8.895, 10.705], [-6.069, -8.896, 10.705], [-1.516, -2.762, 10.831], [-4.554, -2.76, 10.83], [-3.037, -0.558, 11.659], [-6.077, -0.557, 11.659], [-4.557, -6.861, 11.886], [-1.519, -6.828, 11.891], [-6.078, -2.4, 12.494], [-3.04, -2.4, 12.494], [-3.123, -8.462, 12.568], [-5.995, -8.462, 12.568], [-6.077, -5.663, 12.722], [-3.037, -5.662, 12.722], [-4.557, -0.29, 12.933], [-1.519, -0.268, 12.935], [-1.524, -10.08, 13.368], [-4.561, -10.122, 13.406], [-4.556, -3.997, 13.466], [-1.518, -3.996, 13.467], [-6.076, -7.074, 14.492], [-3.041, -7.074, 14.492], [-6.079, -0.909, 14.55], [-3.037, -0.909, 14.551], [-4.559, -2.468, 15.322], [-1.521, -2.47, 15.324], [-1.521, -8.633, 15.339], [-1.521, -5.506, 15.338], [-4.56, -8.627, 15.352], [-4.559, -5.503, 15.344], [-1.52, -11.628, 15.46], [-4.558, -11.634, 15.467], [-6.078, -3.995, 16.328], [-6.078, -10.109, 16.355], [-3.039, -3.995, 16.328], [-3.038, -10.11, 16.355], [-4.558, -7.053, 17.187], [-4.558, -0.951, 17.22], [-1.519, -7.056, 17.183], [-1.519, -0.948, 17.217], [-3.038, -2.474, 18.16], [-3.04, -8.584, 18.158], [-6.079, -2.475, 18.16], [-6.077, -8.584, 18.16], [-3.039, -5.522, 18.159], [-3.039, -11.666, 18.169], [-6.078, -5.521, 18.159], [-6.078, -11.665, 18.169], [-4.557, -3.988, 19.115], [-4.558, -10.12, 19.116], [-1.52, -3.989, 19.118], [-1.52, -10.119, 19.118], [-3.037, -7.056, 19.967], [-3.037, -0.963, 19.992], [-6.076, -7.054, 19.97], [-6.075, -0.96, 19.99]]}, "structure_relaxed_in_r2scan": {"lattice_angstrom": [[-6.077, 0.0, 0.0], [0.0, -12.256, 0.0], [1.516, 3.912, 36.186]], "species": ["V", "V", "V", "V", "V", "V", "V", "V", "P", "P", "P", "P", "P", "P", "P", "P", "V", "V", "V", "V", "V", "V", "V", "V", "O", "O", "O", "O", "O", "O", "O", "Ga", "O", "O", "Ga", "Ga", "O", "O", "Ga", "Ga", "Ga", "Ga", "Ga", "O", "O", "O", "O", "O", "O", "O", "O", "Ga", "Ga", "Ga", "Ga", "O", "O", "O", "O", "Ga", "Ga", "Ga", "Ga", "O", "O", "O", "O", "O", "O", "O", "O", "Ga", "Ga", "Ga", "Ga", "O", "O", "O", "O", "Ga", "Ga", "Ga", "Ga", "O", "O", "O", "O", "O", "O", "O", "O", "Ga", "Ga", "Ga", "Ga", "O", "O", "O", "O", "Ga", "Ga", "Ga", "Ga", "O", "O", "O", "O", "O", "O", "O", "O", "Ga", "Ga", "Ga", "Ga", "O", "O", "O", "O", "Ga", "Ga", "Ga", "Ga", "O", "O", "O", "O", "O", "O", "O", "O", "Ga", "Ga", "Ga", "Ga", "O", "O", "O", "O", "Ga", "Ga", "Ga", "Ga", "O", "O", "O", "O", "O", "O", "O", "O", "Ga", "Ga", "Ga", "Ga", "O", "O", "O", "O", "Ga", "Ga", "Ga", "Ga", "O", "O", "O", "O", "O", "O", "O", "O", "Ga", "Ga", "Ga", "Ga", "O", "O", "Ga", "Ga", "Ga", "Ga", "O", "O", "O", "O", "O", "O", "O", "O", "O", "O", "V", "V", "V", "V", "V", "V", "V", "V", "P", "P", "P", "P", "P", "P", "P", "P", "V", "V", "V", "V", "V", "V", "V", "V", "P", "P", "P", "P", "P", "P", "P", "P", "V", "V", "V", "V", "V", "V", "V", "V", "P", "P", "P", "P", "P", "P", "P", "P"], "cartesian_positions_angstrom": [[-6.074, -9.527, -15.342], [-3.032, -9.548, -15.304], [-6.074, -3.386, -15.245], [-3.038, -3.377, -15.224], [-6.076, -0.24, -15.231], [-3.033, -0.242, -15.219], [-3.038, -6.442, -15.233], [0.005, -6.443, -15.221], [-4.561, -1.806, -14.405], [-1.512, -1.811, -14.395], [-1.521, -8.005, -14.424], [-4.551, -7.993, -14.422], [-3.054, -4.926, -13.4], [-6.058, -4.923, -13.391], [-6.058, -10.99, -13.312], [-3.054, -11.1, -13.262], [-3.071, -8.681, -12.804], [-6.044, -8.62, -12.797], [-1.524, -3.277, -12.649], [-4.549, -3.245, -12.658], [-4.733, -0.396, -12.498], [-1.352, -0.372, -12.486], [-1.523, -6.491, -12.464], [-4.563, -6.575, -12.391], [-3.021, -2.122, -11.818], [-0.008, -2.072, -11.815], [-1.527, -8.328, -11.602], [-3.051, -6.136, -10.78], [-6.067, -6.135, -10.776], [-4.577, -0.018, -10.631], [-1.501, -12.232, -10.627], [-4.567, -8.848, -10.4], [-1.514, -3.806, -10.167], [-4.559, -3.801, -10.158], [-3.037, -2.744, -10.073], [-6.074, -2.742, -10.065], [-6.033, -9.934, -9.814], [-3.095, -9.948, -9.837], [-1.528, -9.031, -9.901], [-1.519, -5.741, -9.597], [-3.053, -11.829, -9.551], [-6.064, -11.811, -9.505], [-4.559, -5.752, -9.563], [-4.556, -7.594, -8.813], [-3.035, -1.47, -8.766], [-0.004, -1.479, -8.752], [-1.523, -7.574, -8.762], [-3.035, -5.482, -8.193], [-0.004, -5.482, -8.19], [-1.519, -11.653, -8.084], [-4.558, -11.676, -8.08], [-6.065, -7.404, -7.434], [-3.051, -7.403, -7.433], [-1.52, -1.272, -7.394], [-4.558, -1.275, -7.385], [-4.557, -3.217, -7.165], [-1.521, -3.216, -7.166], [-3.028, -9.311, -7.071], [-0.009, -9.309, -7.064], [-4.556, -10.302, -6.823], [-3.037, -4.204, -6.821], [-0.002, -4.202, -6.821], [-1.519, -10.321, -6.781], [-4.558, -7.007, -6.259], [-3.036, -0.936, -6.246], [-1.519, -7.007, -6.256], [-0.003, -0.933, -6.244], [-4.557, -10.758, -5.03], [-3.039, -4.621, -5.035], [-1.52, -10.779, -5.01], [0.0, -4.62, -5.035], [-4.557, -7.505, -4.484], [-3.038, -1.377, -4.484], [-1.519, -7.505, -4.484], [0.0, -1.377, -4.484], [-4.557, -2.371, -4.196], [-3.038, -8.498, -4.196], [-1.519, -2.371, -4.196], [0.0, -8.498, -4.196], [-4.557, -4.28, -3.866], [-3.038, -10.408, -3.866], [-1.519, -4.28, -3.866], [0.0, -10.408, -3.866], [-4.557, -6.171, -3.178], [-3.038, -0.043, -3.178], [-1.519, -6.171, -3.178], [0.0, -0.043, -3.178], [-4.557, -10.242, -2.462], [-3.038, -4.115, -2.462], [-1.519, -10.242, -2.462], [0.0, -4.115, -2.462], [-4.557, -12.133, -1.775], [-3.038, -6.005, -1.775], [-1.519, -12.133, -1.775], [0.0, -6.005, -1.775], [-4.557, -1.787, -1.445], [-3.038, -7.915, -1.445], [-1.519, -1.787, -1.445], [0.0, -7.915, -1.445], [-4.557, -8.908, -1.156], [-3.038, -2.78, -1.156], [-1.519, -8.908, -1.156], [0.0, -2.78, -1.156], [-4.557, -5.652, -0.616], [-3.038, -11.78, -0.616], [-1.519, -5.652, -0.616], [0.0, -11.78, -0.616], [-4.557, -9.376, 0.616], [-3.038, -3.248, 0.616], [-1.519, -9.376, 0.616], [0.0, -3.248, 0.616], [-4.557, -6.119, 1.156], [-3.038, -12.247, 1.156], [-1.519, -6.119, 1.156], [0.0, -12.247, 1.156], [-4.557, -0.985, 1.445], [-3.038, -7.113, 1.445], [-1.519, -0.985, 1.445], [0.0, -7.113, 1.445], [-4.557, -2.894, 1.775], [-3.038, -9.022, 1.775], [-1.519, -2.894, 1.775], [0.0, -9.022, 1.775], [-4.557, -4.785, 2.462], [-3.038, -10.913, 2.462], [-1.519, -4.785, 2.462], [0.0, -10.913, 2.462], [-4.557, -8.857, 3.178], [-3.038, -2.729, 3.178], [-1.519, -8.857, 3.178], [0.0, -2.729, 3.178], [-4.557, -10.747, 3.866], [-3.038, -4.619, 3.866], [-1.519, -10.747, 3.866], [0.0, -4.619, 3.866], [-4.557, -0.401, 4.196], [-3.038, -6.529, 4.196], [-1.519, -0.401, 4.196], [0.0, -6.529, 4.196], [-4.557, -7.522, 4.484], [-3.038, -1.394, 4.484], [-1.519, -7.522, 4.484], [0.0, -1.394, 4.484], [-4.557, -4.28, 5.04], [-3.038, -10.387, 5.022], [-1.519, -4.278, 5.039], [-0.0, -10.387, 5.022], [-4.557, -7.962, 6.25], [-3.038, -1.899, 6.251], [-1.519, -7.96, 6.252], [0.0, -1.899, 6.251], [-0.0, -10.836, 6.802], [-3.038, -10.836, 6.802], [-4.558, -4.697, 6.83], [-1.519, -4.694, 6.829], [-4.557, -11.85, 7.075], [-1.519, -11.849, 7.079], [-0.002, -5.684, 7.167], [-3.037, -5.684, 7.167], [-0.0, -7.618, 7.394], [-3.038, -7.618, 7.394], [-1.519, -1.522, 7.412], [-4.557, -1.521, 7.412], [-6.076, -9.484, 8.087], [-3.039, -9.483, 8.087], [-4.557, -3.405, 8.189], [-1.519, -3.406, 8.191], [-0.002, -1.316, 8.771], [-3.035, -1.316, 8.771], [-4.558, -7.411, 8.77], [-1.519, -7.419, 8.785], [-4.558, -9.295, 9.518], [-1.52, -9.278, 9.571], [0.003, -3.163, 9.627], [-3.038, -3.163, 9.627], [-4.558, -11.188, 9.8], [-1.52, -11.176, 9.81], [-6.078, -12.171, 9.983], [-3.037, -12.172, 9.984], [-4.557, -6.163, 10.112], [-1.519, -6.15, 10.113], [-3.044, -5.102, 10.154], [-6.07, -5.101, 10.154], [-3.058, -8.92, 10.657], [-6.058, -8.92, 10.656], [-1.517, -2.766, 10.789], [-4.555, -2.759, 10.788], [-3.037, -0.548, 11.691], [-6.079, -0.548, 11.69], [-4.559, -6.848, 11.854], [-1.52, -6.777, 11.851], [-6.076, -2.401, 12.546], [-3.045, -2.401, 12.546], [-3.222, -8.572, 12.546], [-5.893, -8.57, 12.545], [-6.086, -5.678, 12.74], [-3.032, -5.678, 12.74], [-4.559, -0.379, 12.988], [-1.52, -0.339, 12.98], [-1.52, -10.122, 13.307], [-4.558, -10.234, 13.37], [-4.559, -4.027, 13.471], [-1.521, -4.017, 13.481], [-6.07, -7.155, 14.458], [-3.047, -7.154, 14.458], [-6.082, -0.981, 14.615], [-3.035, -0.98, 14.615], [-4.558, -2.536, 15.323], [-1.52, -2.538, 15.34], [-1.521, -8.718, 15.291], [-1.519, -5.586, 15.295], [-4.557, -8.723, 15.304], [-4.559, -5.577, 15.324], [-1.519, -11.658, 15.401], [-4.559, -11.679, 15.448], [-6.079, -4.055, 16.312], [-6.08, -10.167, 16.361], [-3.038, -4.055, 16.312], [-3.036, -10.168, 16.361], [-4.559, -7.123, 17.152], [-4.559, -1.001, 17.215], [-1.518, -7.125, 17.15], [-1.521, -0.993, 17.209], [-3.032, -2.529, 18.144], [-3.037, -8.646, 18.141], [-6.084, -2.528, 18.142], [-6.079, -8.646, 18.14], [-3.04, -5.591, 18.111], [-3.04, -11.715, 18.172], [-6.076, -5.588, 18.11], [-6.078, -11.716, 18.178], [-4.558, -4.048, 19.081], [-4.559, -10.176, 19.118], [-1.52, -4.057, 19.087], [-1.52, -10.174, 19.118], [-3.037, -7.118, 19.922], [-3.038, -1.011, 19.972], [-6.079, -7.119, 19.926], [-6.079, -1.01, 19.974]]}}, {"contact_face": "(10-10)", "contact_strains_percent": [-1.8, -2.6], "area_angstrom2": 74.5, "formula": "Ga64O96P32V40", "electron_barrier_eV": -0.16, "hole_barrier_eV": 4.35, "interface_energy_J_per_m2": 2.03, "k_mesh": [4, 2, 1], "largest_force_eV_per_angstrom": 0.098, "relaxation_settled": true, "thickest_mixed_layer_angstrom": 0.0, "contact_atoms": 72, "contact_atoms_over_3.6_angstrom_from_the_semiconductors": 42, "structure_from_the_learned_potential": {"lattice_angstrom": [[-6.077, 0.0, 0.0], [0.0, -12.256, 0.0], [-0.769, 2.95, 35.456]], "species": ["V", "V", "V", "V", "V", "V", "V", "V", "P", "P", "P", "P", "P", "P", "P", "P", "V", "V", "V", "V", "V", "V", "V", "V", "O", "O", "O", "O", "Ga", "O", "Ga", "Ga", "O", "Ga", "O", "O", "Ga", "Ga", "Ga", "Ga", "O", "O", "O", "O", "O", "O", "O", "O", "Ga", "Ga", "Ga", "Ga", "O", "O", "O", "O", "Ga", "Ga", "Ga", "Ga", "O", "O", "O", "O", "O", "O", "O", "O", "Ga", "Ga", "Ga", "Ga", "O", "O", "O", "O", "Ga", "Ga", "Ga", "Ga", "O", "O", "O", "O", "O", "O", "O", "O", "Ga", "Ga", "Ga", "Ga", "O", "O", "O", "O", "Ga", "Ga", "Ga", "Ga", "O", "O", "O", "O", "O", "O", "O", "O", "Ga", "Ga", "Ga", "Ga", "O", "O", "O", "O", "Ga", "Ga", "Ga", "Ga", "O", "O", "O", "O", "O", "O", "O", "O", "Ga", "Ga", "Ga", "Ga", "O", "O", "O", "O", "Ga", "Ga", "Ga", "Ga", "O", "O", "O", "O", "O", "O", "O", "O", "Ga", "Ga", "Ga", "Ga", "O", "O", "O", "O", "Ga", "Ga", "Ga", "Ga", "O", "O", "O", "O", "O", "O", "O", "O", "Ga", "Ga", "Ga", "Ga", "O", "O", "Ga", "O", "Ga", "Ga", "O", "Ga", "O", "O", "O", "O", "V", "V", "V", "V", "V", "V", "V", "V", "P", "P", "P", "P", "P", "P", "P", "P", "V", "V", "V", "V", "V", "V", "V", "V", "P", "P", "P", "P", "P", "P", "P", "P", "V", "V", "V", "V", "V", "V", "V", "V", "P", "P", "P", "P", "P", "P", "P", "P"], "cartesian_positions_angstrom": [[-3.436, -12.047, -15.022], [-0.363, -12.043, -15.013], [-3.405, -8.989, -14.947], [-3.426, -2.897, -14.942], [-0.358, -8.991, -14.936], [-0.369, -2.9, -14.934], [-0.336, -5.899, -14.927], [-3.412, -5.903, -14.908], [-4.952, -1.328, -14.008], [-4.909, -7.464, -13.943], [-4.918, -10.53, -13.91], [-4.912, -4.382, -13.801], [-1.924, -11.981, -13.286], [-1.837, -5.879, -13.154], [-1.92, -2.9, -13.103], [-1.875, -9.0, -13.073], [-0.487, -1.25, -12.338], [-3.432, -1.201, -12.312], [-3.335, -7.383, -12.258], [-0.36, -7.414, -12.219], [-0.376, -10.602, -12.193], [-3.366, -10.593, -12.17], [-0.373, -4.427, -11.969], [-3.328, -4.453, -11.968], [-0.418, -12.099, -11.026], [-3.7, -12.056, -10.972], [-0.23, -6.108, -10.757], [-3.287, -6.126, -10.746], [-5.091, -2.258, -10.61], [-4.84, -4.118, -10.535], [-2.089, -2.214, -10.481], [-4.649, -8.739, -10.446], [-1.808, -4.067, -10.426], [-1.512, -8.72, -10.318], [-2.996, -9.892, -10.056], [-6.076, -9.933, -9.962], [-4.743, -5.766, -9.526], [-1.695, -5.745, -9.504], [-2.941, -11.677, -9.294], [-5.945, -11.733, -9.294], [-5.695, -1.405, -8.933], [-2.709, -1.366, -8.86], [-4.648, -7.614, -8.845], [-1.599, -7.585, -8.795], [-0.084, -5.503, -8.179], [-3.128, -5.514, -8.175], [-1.405, -11.589, -8.111], [-4.444, -11.579, -8.094], [-3.086, -7.42, -7.444], [-0.04, -7.416, -7.44], [-4.513, -1.362, -7.419], [-1.497, -1.341, -7.367], [-1.499, -3.248, -7.254], [-4.526, -3.259, -7.254], [-3.018, -9.331, -7.178], [-6.061, -9.32, -7.151], [-6.057, -4.201, -6.831], [-3.017, -4.217, -6.827], [-1.495, -10.246, -6.756], [-4.537, -10.236, -6.753], [-4.584, -7.057, -6.283], [-3.033, -0.959, -6.289], [-1.548, -7.053, -6.278], [0.024, -0.975, -6.306], [-4.556, -10.794, -5.039], [-3.033, -4.63, -5.06], [-1.518, -10.802, -5.041], [0.005, -4.625, -5.065], [-4.557, -7.505, -4.484], [-3.038, -1.377, -4.484], [-1.519, -7.505, -4.484], [0.0, -1.377, -4.484], [-4.557, -2.371, -4.196], [-3.038, -8.498, -4.196], [-1.519, -2.371, -4.196], [0.0, -8.498, -4.196], [-4.557, -4.28, -3.866], [-3.038, -10.408, -3.866], [-1.519, -4.28, -3.866], [0.0, -10.408, -3.866], [-4.557, -6.171, -3.178], [-3.038, -0.043, -3.178], [-1.519, -6.171, -3.178], [0.0, -0.043, -3.178], [-4.557, -10.242, -2.462], [-3.038, -4.115, -2.462], [-1.519, -10.242, -2.462], [0.0, -4.115, -2.462], [-4.557, -12.133, -1.775], [-3.038, -6.005, -1.775], [-1.519, -12.133, -1.775], [0.0, -6.005, -1.775], [-4.557, -1.787, -1.445], [-3.038, -7.915, -1.445], [-1.519, -1.787, -1.445], [0.0, -7.915, -1.445], [-4.557, -8.908, -1.156], [-3.038, -2.78, -1.156], [-1.519, -8.908, -1.156], [0.0, -2.78, -1.156], [-4.557, -5.652, -0.616], [-3.038, -11.78, -0.616], [-1.519, -5.652, -0.616], [0.0, -11.78, -0.616], [-4.557, -9.376, 0.616], [-3.038, -3.248, 0.616], [-1.519, -9.376, 0.616], [0.0, -3.248, 0.616], [-4.557, -6.119, 1.156], [-3.038, -12.247, 1.156], [-1.519, -6.119, 1.156], [0.0, -12.247, 1.156], [-4.557, -0.985, 1.445], [-3.038, -7.113, 1.445], [-1.519, -0.985, 1.445], [0.0, -7.113, 1.445], [-4.557, -2.894, 1.775], [-3.038, -9.022, 1.775], [-1.519, -2.894, 1.775], [0.0, -9.022, 1.775], [-4.557, -4.785, 2.462], [-3.038, -10.913, 2.462], [-1.519, -4.785, 2.462], [0.0, -10.913, 2.462], [-4.557, -8.857, 3.178], [-3.038, -2.729, 3.178], [-1.519, -8.857, 3.178], [0.0, -2.729, 3.178], [-4.557, -10.747, 3.866], [-3.038, -4.619, 3.866], [-1.519, -10.747, 3.866], [0.0, -4.619, 3.866], [-4.557, -0.401, 4.196], [-3.038, -6.529, 4.196], [-1.519, -0.401, 4.196], [0.0, -6.529, 4.196], [-4.557, -7.522, 4.484], [-3.038, -1.394, 4.484], [-1.519, -7.522, 4.484], [0.0, -1.394, 4.484], [-4.563, -4.27, 5.061], [-3.04, -10.362, 5.04], [-1.524, -4.275, 5.065], [-0.001, -10.355, 5.042], [-4.565, -7.94, 6.288], [-3.012, -1.841, 6.284], [-1.545, -7.926, 6.305], [0.03, -1.845, 6.279], [-3.058, -10.919, 6.753], [-0.022, -10.909, 6.757], [-4.579, -4.685, 6.826], [-1.538, -4.701, 6.83], [-1.533, -11.835, 7.149], [-4.577, -11.824, 7.178], [-3.069, -5.642, 7.256], [-0.02, -5.653, 7.254], [-0.026, -7.56, 7.369], [-3.085, -7.539, 7.42], [-1.479, -1.484, 7.439], [-4.51, -1.479, 7.443], [-3.153, -9.574, 8.092], [-0.113, -9.564, 8.109], [-4.465, -3.384, 8.173], [-1.436, -3.395, 8.176], [-5.998, -1.315, 8.796], [-2.948, -1.287, 8.847], [-4.881, -7.534, 8.856], [-1.892, -7.495, 8.929], [-1.653, -9.423, 9.292], [-4.656, -9.476, 9.296], [-5.899, -3.154, 9.501], [-2.85, -3.134, 9.524], [-1.524, -11.224, 9.95], [-4.599, -11.265, 10.051], [-0.009, -0.178, 10.315], [-5.784, -4.832, 10.421], [-2.95, -0.157, 10.438], [-5.49, -6.683, 10.478], [-2.75, -4.783, 10.533], [-2.491, -6.643, 10.605], [-4.301, -2.774, 10.744], [-1.282, -2.792, 10.755], [-3.886, -9.101, 10.971], [-1.087, -9.06, 11.021], [-1.142, -4.469, 11.965], [-4.256, -4.45, 11.965], [-4.216, -10.565, 12.168], [-1.132, -10.556, 12.189], [-1.145, -1.484, 12.216], [-4.248, -1.519, 12.255], [-4.152, -7.692, 12.305], [-1.023, -7.652, 12.331], [-5.706, -12.154, 13.07], [-5.667, -5.997, 13.1], [-5.75, -3.018, 13.153], [-5.661, -9.171, 13.281], [-2.673, -4.516, 13.805], [-2.666, -10.623, 13.907], [-2.676, -1.432, 13.94], [-2.634, -7.568, 14.004], [-4.175, -2.994, 14.903], [-1.173, -2.999, 14.922], [-1.15, -12.159, 14.932], [-1.139, -5.999, 14.932], [-4.162, -6.003, 14.937], [-4.182, -12.162, 14.942], [-1.144, -9.111, 15.005], [-4.149, -9.106, 15.016], [-5.696, -4.492, 15.893], [-5.691, -7.543, 15.896], [-5.696, -10.651, 15.906], [-5.706, -1.451, 15.875], [-2.652, -6.028, 16.769], [-2.652, -9.102, 16.816], [-2.66, -12.178, 16.763], [-2.668, -2.974, 16.764], [-4.176, -7.552, 17.73], [-4.178, -10.654, 17.721], [-4.182, -1.441, 17.727], [-4.174, -4.507, 17.722], [-1.135, -7.551, 17.732], [-1.142, -10.654, 17.721], [-1.14, -1.449, 17.73], [-1.138, -4.5, 17.722], [-5.694, -6.027, 18.689], [-5.702, -9.102, 18.636], [-5.703, -12.177, 18.684], [-5.687, -2.975, 18.688], [-2.658, -7.55, 19.548], [-2.664, -10.661, 19.556], [-2.66, -1.456, 19.559], [-2.65, -4.496, 19.577]]}, "structure_relaxed_in_r2scan": {"lattice_angstrom": [[-6.077, 0.0, 0.0], [0.0, -12.256, 0.0], [-0.711, 2.992, 35.428]], "species": ["V", "V", "V", "V", "V", "V", "V", "V", "P", "P", "P", "P", "P", "P", "P", "P", "V", "V", "V", "V", "V", "V", "V", "V", "O", "O", "O", "O", "Ga", "O", "Ga", "Ga", "O", "Ga", "O", "O", "Ga", "Ga", "Ga", "Ga", "O", "O", "O", "O", "O", "O", "O", "O", "Ga", "Ga", "Ga", "Ga", "O", "O", "O", "O", "Ga", "Ga", "Ga", "Ga", "O", "O", "O", "O", "O", "O", "O", "O", "Ga", "Ga", "Ga", "Ga", "O", "O", "O", "O", "Ga", "Ga", "Ga", "Ga", "O", "O", "O", "O", "O", "O", "O", "O", "Ga", "Ga", "Ga", "Ga", "O", "O", "O", "O", "Ga", "Ga", "Ga", "Ga", "O", "O", "O", "O", "O", "O", "O", "O", "Ga", "Ga", "Ga", "Ga", "O", "O", "O", "O", "Ga", "Ga", "Ga", "Ga", "O", "O", "O", "O", "O", "O", "O", "O", "Ga", "Ga", "Ga", "Ga", "O", "O", "O", "O", "Ga", "Ga", "Ga", "Ga", "O", "O", "O", "O", "O", "O", "O", "O", "Ga", "Ga", "Ga", "Ga", "O", "O", "O", "O", "Ga", "Ga", "Ga", "Ga", "O", "O", "O", "O", "O", "O", "O", "O", "Ga", "Ga", "Ga", "Ga", "O", "O", "Ga", "O", "Ga", "Ga", "O", "Ga", "O", "O", "O", "O", "V", "V", "V", "V", "V", "V", "V", "V", "P", "P", "P", "P", "P", "P", "P", "P", "V", "V", "V", "V", "V", "V", "V", "V", "P", "P", "P", "P", "P", "P", "P", "P", "V", "V", "V", "V", "V", "V", "V", "V", "P", "P", "P", "P", "P", "P", "P", "P"], "cartesian_positions_angstrom": [[-3.49, -12.071, -14.996], [-0.404, -12.079, -14.982], [-3.431, -9.005, -14.904], [-3.465, -2.897, -14.916], [-0.391, -9.007, -14.896], [-0.417, -2.897, -14.9], [-0.372, -5.936, -14.914], [-3.449, -5.939, -14.89], [-4.999, -1.35, -13.966], [-4.936, -7.488, -13.914], [-4.954, -10.558, -13.9], [-4.953, -4.399, -13.842], [-1.982, -11.958, -13.289], [-1.872, -5.854, -13.157], [-1.97, -2.899, -13.095], [-1.892, -9.043, -13.064], [-0.591, -1.224, -12.314], [-3.461, -1.14, -12.279], [-3.321, -7.358, -12.243], [-0.445, -7.37, -12.222], [-0.417, -10.657, -12.164], [-3.396, -10.602, -12.138], [-0.4, -4.422, -11.976], [-3.388, -4.461, -11.989], [-0.6, -12.1, -10.939], [-3.899, -12.022, -10.906], [-0.239, -6.144, -10.726], [-3.337, -6.144, -10.725], [-5.135, -2.273, -10.65], [-4.887, -4.138, -10.554], [-2.165, -2.263, -10.487], [-4.617, -8.715, -10.446], [-1.838, -4.116, -10.427], [-1.505, -8.724, -10.36], [-2.949, -9.927, -10.057], [-6.017, -9.936, -9.995], [-4.782, -5.764, -9.526], [-1.734, -5.77, -9.522], [-2.916, -11.697, -9.322], [-5.894, -11.73, -9.319], [-5.754, -1.391, -8.848], [-2.757, -1.356, -8.797], [-4.648, -7.609, -8.791], [-1.604, -7.587, -8.761], [-0.079, -5.497, -8.143], [-3.128, -5.504, -8.143], [-1.381, -11.576, -8.109], [-4.417, -11.565, -8.076], [-3.098, -7.404, -7.449], [-0.053, -7.402, -7.444], [-4.455, -1.331, -7.432], [-1.422, -1.31, -7.41], [-1.474, -3.218, -7.181], [-4.506, -3.228, -7.175], [-3.02, -9.309, -7.1], [-6.066, -9.304, -7.085], [-6.034, -4.19, -6.83], [-2.992, -4.201, -6.829], [-1.5, -10.258, -6.773], [-4.54, -10.238, -6.76], [-4.591, -7.042, -6.254], [-2.982, -0.936, -6.26], [-1.554, -7.032, -6.25], [0.062, -0.94, -6.268], [-4.556, -10.77, -5.015], [-3.028, -4.613, -5.035], [-1.518, -10.775, -5.02], [0.009, -4.61, -5.038], [-4.557, -7.505, -4.484], [-3.038, -1.377, -4.484], [-1.519, -7.505, -4.484], [0.0, -1.377, -4.484], [-4.557, -2.371, -4.196], [-3.038, -8.498, -4.196], [-1.519, -2.371, -4.196], [0.0, -8.498, -4.196], [-4.557, -4.28, -3.866], [-3.038, -10.408, -3.866], [-1.519, -4.28, -3.866], [0.0, -10.408, -3.866], [-4.557, -6.171, -3.178], [-3.038, -0.043, -3.178], [-1.519, -6.171, -3.178], [0.0, -0.043, -3.178], [-4.557, -10.242, -2.462], [-3.038, -4.115, -2.462], [-1.519, -10.242, -2.462], [0.0, -4.115, -2.462], [-4.557, -12.133, -1.775], [-3.038, -6.005, -1.775], [-1.519, -12.133, -1.775], [0.0, -6.005, -1.775], [-4.557, -1.787, -1.445], [-3.038, -7.915, -1.445], [-1.519, -1.787, -1.445], [0.0, -7.915, -1.445], [-4.557, -8.908, -1.156], [-3.038, -2.78, -1.156], [-1.519, -8.908, -1.156], [0.0, -2.78, -1.156], [-4.557, -5.652, -0.616], [-3.038, -11.78, -0.616], [-1.519, -5.652, -0.616], [0.0, -11.78, -0.616], [-4.557, -9.376, 0.616], [-3.038, -3.248, 0.616], [-1.519, -9.376, 0.616], [0.0, -3.248, 0.616], [-4.557, -6.119, 1.156], [-3.038, -12.247, 1.156], [-1.519, -6.119, 1.156], [0.0, -12.247, 1.156], [-4.557, -0.985, 1.445], [-3.038, -7.113, 1.445], [-1.519, -0.985, 1.445], [0.0, -7.113, 1.445], [-4.557, -2.894, 1.775], [-3.038, -9.022, 1.775], [-1.519, -2.894, 1.775], [0.0, -9.022, 1.775], [-4.557, -4.785, 2.462], [-3.038, -10.913, 2.462], [-1.519, -4.785, 2.462], [0.0, -10.913, 2.462], [-4.557, -8.857, 3.178], [-3.038, -2.729, 3.178], [-1.519, -8.857, 3.178], [0.0, -2.729, 3.178], [-4.557, -10.747, 3.866], [-3.038, -4.619, 3.866], [-1.519, -10.747, 3.866], [0.0, -4.619, 3.866], [-4.557, -0.401, 4.196], [-3.038, -6.529, 4.196], [-1.519, -0.401, 4.196], [0.0, -6.529, 4.196], [-4.557, -7.522, 4.484], [-3.038, -1.394, 4.484], [-1.519, -7.522, 4.484], [0.0, -1.394, 4.484], [-4.567, -4.287, 5.036], [-3.04, -10.386, 5.015], [-1.528, -4.29, 5.038], [-0.002, -10.381, 5.02], [-4.614, -7.964, 6.26], [-3.007, -1.857, 6.254], [-1.582, -7.96, 6.268], [0.033, -1.867, 6.25], [-3.055, -10.919, 6.76], [-0.019, -10.899, 6.773], [-4.604, -4.7, 6.829], [-1.562, -4.71, 6.831], [-1.53, -11.852, 7.085], [-4.576, -11.848, 7.1], [-3.09, -5.672, 7.175], [-0.046, -5.682, 7.182], [-0.098, -7.591, 7.41], [-3.14, -7.569, 7.432], [-1.468, -1.5, 7.445], [-4.5, -1.498, 7.45], [-3.179, -9.592, 8.076], [-0.138, -9.582, 8.109], [-4.469, -3.398, 8.144], [-1.442, -3.405, 8.144], [-5.994, -1.314, 8.763], [-2.95, -1.293, 8.793], [-4.84, -7.545, 8.798], [-1.842, -7.51, 8.849], [-1.7, -9.428, 9.317], [-4.678, -9.46, 9.322], [-5.864, -3.133, 9.524], [-2.817, -3.137, 9.527], [-1.58, -11.222, 9.996], [-4.647, -11.231, 10.058], [-0.015, -0.177, 10.362], [-5.762, -4.787, 10.428], [-2.98, -0.187, 10.448], [-5.436, -6.639, 10.489], [-2.713, -4.764, 10.555], [-2.465, -6.629, 10.652], [-4.262, -2.759, 10.726], [-1.283, -2.758, 10.726], [-3.706, -9.135, 10.91], [-0.931, -9.058, 10.944], [-1.126, -4.48, 11.977], [-4.213, -4.442, 11.991], [-4.204, -10.557, 12.14], [-1.109, -10.502, 12.167], [-1.078, -1.532, 12.223], [-4.28, -1.545, 12.244], [-4.142, -7.761, 12.283], [-0.934, -7.679, 12.316], [-5.709, -12.116, 13.067], [-5.632, -6.003, 13.098], [-5.73, -3.049, 13.16], [-5.62, -9.201, 13.292], [-2.649, -4.507, 13.844], [-2.648, -10.604, 13.904], [-2.666, -1.419, 13.916], [-2.603, -7.557, 13.969], [-4.154, -2.968, 14.893], [-1.154, -2.97, 14.917], [-1.135, -12.156, 14.899], [-1.11, -6.009, 14.903], [-4.138, -6.01, 14.92], [-4.172, -12.158, 14.907], [-1.122, -9.084, 14.986], [-4.113, -9.092, 14.999], [-5.676, -4.483, 15.872], [-5.665, -7.54, 15.902], [-5.676, -10.636, 15.887], [-5.687, -1.437, 15.876], [-2.63, -6.016, 16.759], [-2.628, -9.081, 16.813], [-2.645, -12.157, 16.743], [-2.648, -2.958, 16.766], [-4.152, -7.537, 17.723], [-4.163, -10.635, 17.71], [-4.158, -1.428, 17.717], [-4.157, -4.489, 17.715], [-1.116, -7.537, 17.726], [-1.123, -10.635, 17.706], [-1.127, -1.434, 17.716], [-1.112, -4.483, 17.716], [-5.67, -6.015, 18.689], [-5.687, -9.091, 18.619], [-5.686, -12.157, 18.673], [-5.667, -2.959, 18.666], [-2.638, -7.536, 19.545], [-2.65, -10.631, 19.53], [-2.638, -1.432, 19.56], [-2.628, -4.479, 19.556]]}}, {"contact_face": "(10-10)", "contact_strains_percent": [0.5, -4.9], "area_angstrom2": 74.5, "formula": "Ga64O98P32V37", "electron_barrier_eV": 0.34, "hole_barrier_eV": 3.85, "interface_energy_J_per_m2": 1.47, "rough_electron_barriers_at_the_semiconductors_upper_and_lower_faces_from_the_field_in_its_middle_eV": [0.66, 0.02], "k_mesh": [4, 2, 1], "largest_force_eV_per_angstrom": 0.103, "relaxation_settled": true, "thickest_mixed_layer_angstrom": 0.0, "contact_atoms": 69, "contact_atoms_over_3.6_angstrom_from_the_semiconductors": 41, "structure_from_the_learned_potential": {"lattice_angstrom": [[-1.519, 6.128, 0.0], [-12.153, 0.0, 0.0], [6.174, -1.936, 35.69]], "species": ["V", "V", "V", "V", "V", "V", "V", "V", "P", "P", "P", "P", "P", "P", "P", "P", "V", "V", "V", "V", "V", "V", "V", "V", "O", "O", "O", "O", "O", "O", "Ga", "Ga", "O", "O", "O", "Ga", "Ga", "O", "Ga", "Ga", "Ga", "Ga", "O", "O", "O", "O", "O", "O", "O", "O", "Ga", "Ga", "Ga", "Ga", "O", "O", "O", "O", "Ga", "Ga", "Ga", "Ga", "O", "O", "O", "O", "O", "O", "O", "O", "Ga", "Ga", "Ga", "Ga", "O", "O", "O", "O", "Ga", "Ga", "Ga", "Ga", "O", "O", "O", "O", "O", "O", "O", "O", "Ga", "Ga", "Ga", "Ga", "O", "O", "O", "O", "Ga", "Ga", "Ga", "Ga", "O", "O", "O", "O", "O", "O", "O", "O", "Ga", "Ga", "Ga", "Ga", "O", "O", "O", "O", "Ga", "Ga", "Ga", "Ga", "O", "O", "O", "O", "O", "O", "O", "O", "Ga", "Ga", "Ga", "Ga", "O", "O", "O", "O", "Ga", "Ga", "Ga", "Ga", "O", "O", "O", "O", "O", "O", "O", "O", "Ga", "Ga", "Ga", "Ga", "O", "O", "O", "O", "Ga", "Ga", "Ga", "Ga", "O", "O", "O", "O", "O", "O", "O", "O", "Ga", "Ga", "Ga", "Ga", "O", "O", "O", "O", "Ga", "Ga", "Ga", "Ga", "O", "O", "O", "O", "V", "V", "V", "V", "V", "P", "P", "P", "P", "P", "P", "P", "P", "V", "V", "V", "V", "V", "V", "V", "V", "P", "P", "P", "P", "P", "P", "P", "P", "V", "V", "V", "V", "V", "V", "V", "V", "P", "P", "P", "P", "P", "P", "P", "P"], "cartesian_positions_angstrom": [[-5.61, 2.927, -15.321], [-1.982, 0.649, -15.293], [-9.192, 5.266, -15.296], [-12.077, 4.484, -15.275], [-11.305, 1.401, -15.209], [-6.323, 6.04, -15.225], [-2.787, 3.709, -15.248], [-8.448, 2.169, -15.17], [-7.36, 4.137, -14.363], [-0.972, 2.566, -14.326], [-1.734, 5.608, -14.241], [-6.597, 1.026, -14.211], [-10.576, 4.868, -13.474], [-3.256, 0.337, -13.372], [-4.372, 3.311, -13.364], [-9.932, 1.699, -13.237], [-8.814, 3.644, -12.696], [-2.449, 2.478, -12.545], [-11.772, 3.192, -12.532], [-8.035, 0.538, -12.51], [-5.106, 1.207, -12.412], [-12.39, 5.684, -12.42], [-6.057, 4.751, -12.415], [-3.126, 5.028, -12.392], [-1.354, 4.0, -11.712], [-7.533, 3.964, -11.439], [-4.648, 0.084, -10.846], [-7.644, 0.285, -10.758], [-1.508, 0.001, -10.758], [-10.667, 0.051, -10.649], [-4.536, 3.567, -10.445], [-10.487, 3.45, -10.316], [-2.987, 2.324, -10.266], [-12.08, 2.317, -10.049], [-5.897, 2.252, -10.052], [-1.446, 3.317, -9.934], [-7.494, 3.133, -9.802], [-9.116, 2.314, -9.702], [-3.043, 0.405, -9.618], [-12.184, 0.438, -9.535], [-6.067, 0.378, -9.51], [-9.165, 0.422, -9.454], [-4.556, 4.667, -8.882], [-10.591, 4.679, -8.856], [-7.578, 4.668, -8.777], [-1.53, 4.691, -8.771], [-4.518, 0.608, -8.204], [-1.529, 0.654, -8.197], [-7.557, 0.619, -8.139], [-10.658, 0.597, -8.099], [-3.057, 4.847, -7.432], [-6.061, 4.85, -7.413], [-9.108, 4.835, -7.395], [-12.157, 4.86, -7.376], [-3.032, 2.911, -7.257], [-6.094, 2.908, -7.232], [-12.161, 2.931, -7.203], [-9.097, 2.932, -7.081], [-4.555, 1.945, -6.856], [-10.637, 1.96, -6.807], [-1.522, 1.941, -6.808], [-7.589, 1.92, -6.77], [-1.546, 5.205, -6.269], [-10.629, 5.212, -6.274], [-7.577, 5.228, -6.267], [-4.553, 5.197, -6.285], [-10.641, 1.484, -5.05], [-7.59, 1.456, -5.029], [-4.556, 1.509, -5.082], [-1.524, 1.486, -5.056], [-1.519, 4.751, -4.484], [-10.634, 4.751, -4.484], [-7.596, 4.751, -4.484], [-4.557, 4.751, -4.484], [-12.153, 3.757, -4.196], [-9.115, 3.757, -4.196], [-6.076, 3.757, -4.196], [-3.038, 3.757, -4.196], [-12.153, 1.848, -3.866], [-9.115, 1.848, -3.866], [-6.076, 1.848, -3.866], [-3.038, 1.848, -3.866], [-1.519, 6.085, -3.178], [-10.634, 6.085, -3.178], [-7.596, 6.085, -3.178], [-4.557, 6.085, -3.178], [-10.634, 2.013, -2.462], [-7.596, 2.013, -2.462], [-4.557, 2.013, -2.462], [-1.519, 2.013, -2.462], [-10.634, 0.123, -1.775], [-7.596, 0.123, -1.775], [-4.557, 0.123, -1.775], [-1.519, 0.123, -1.775], [-12.153, 4.341, -1.445], [-9.115, 4.341, -1.445], [-6.076, 4.341, -1.445], [-3.038, 4.341, -1.445], [-10.634, 3.348, -1.156], [-7.596, 3.348, -1.156], [-4.557, 3.348, -1.156], [-1.519, 3.348, -1.156], [-12.153, 0.476, -0.616], [-9.115, 0.476, -0.616], [-6.076, 0.476, -0.616], [-3.038, 0.476, -0.616], [-10.634, 2.88, 0.616], [-7.596, 2.88, 0.616], [-4.557, 2.88, 0.616], [-1.519, 2.88, 0.616], [-12.153, 0.008, 1.156], [-9.115, 0.008, 1.156], [-6.076, 0.008, 1.156], [-3.038, 0.008, 1.156], [-12.153, 5.143, 1.445], [-9.115, 5.143, 1.445], [-6.076, 5.143, 1.445], [-3.038, 5.143, 1.445], [-12.153, 3.233, 1.775], [-9.115, 3.233, 1.775], [-6.076, 3.233, 1.775], [-3.038, 3.233, 1.775], [-12.153, 1.343, 2.462], [-9.115, 1.343, 2.462], [-6.076, 1.343, 2.462], [-3.038, 1.343, 2.462], [-10.634, 3.399, 3.178], [-7.596, 3.399, 3.178], [-4.557, 3.399, 3.178], [-1.519, 3.399, 3.178], [-10.634, 1.509, 3.866], [-7.596, 1.509, 3.866], [-4.557, 1.509, 3.866], [-1.519, 1.509, 3.866], [-12.153, 5.727, 4.196], [-9.115, 5.727, 4.196], [-6.076, 5.727, 4.196], [-3.038, 5.727, 4.196], [-10.634, 4.734, 4.484], [-7.596, 4.734, 4.484], [-4.557, 4.734, 4.484], [-1.519, 4.734, 4.484], [-12.161, 1.877, 5.036], [-9.113, 1.882, 5.031], [-6.074, 1.887, 5.025], [-3.035, 1.878, 5.05], [-10.627, 4.269, 6.261], [-7.599, 4.307, 6.296], [-4.557, 4.3, 6.278], [-1.524, 4.324, 6.3], [-6.083, 1.366, 6.756], [-12.156, 1.392, 6.778], [-9.106, 1.393, 6.778], [-3.042, 1.415, 6.805], [-7.596, 0.415, 7.118], [-10.635, 0.447, 7.139], [-4.556, 0.444, 7.17], [-1.526, 0.473, 7.234], [-12.117, 4.686, 7.409], [-3.056, 4.684, 7.44], [-6.086, 4.658, 7.438], [-9.128, 4.648, 7.46], [-6.102, 2.69, 8.079], [-12.151, 2.744, 8.085], [-9.112, 2.695, 8.116], [-3.057, 2.742, 8.158], [-10.639, 4.789, 8.792], [-4.594, 4.785, 8.801], [-1.594, 4.836, 8.892], [-7.612, 4.746, 8.909], [-4.606, 2.806, 9.361], [-1.418, 3.015, 9.371], [-10.624, 2.826, 9.415], [-7.583, 2.786, 9.459], [-7.7, 0.902, 9.937], [-10.796, 0.967, 9.985], [-4.616, 0.892, 10.028], [-1.684, 1.373, 10.176], [-7.699, 6.024, 10.298], [-4.595, 5.944, 10.305], [-10.782, 6.0, 10.354], [-1.732, 6.133, 10.431], [-6.067, 3.167, 10.619], [-9.114, 3.157, 10.641], [-12.016, 3.414, 10.652], [-3.51, 3.204, 10.98], [-2.586, 1.871, 12.121], [-11.415, 4.22, 12.178], [-3.295, 4.788, 12.193], [-5.12, 2.849, 12.191], [-8.916, 3.468, 12.375], [-8.0, 5.611, 12.758], [-7.24, 1.832, 12.969], [-0.767, 0.664, 12.976], [-1.448, 3.68, 13.015], [-11.394, 6.001, 13.724], [-4.152, 1.344, 13.748], [-4.967, 4.507, 13.762], [-10.577, 2.864, 13.851], [-3.063, 3.315, 14.722], [-9.541, 4.867, 14.738], [-2.295, 0.238, 14.721], [-8.746, 1.772, 14.783], [-5.895, 2.554, 14.836], [-6.659, 5.629, 14.889], [-11.574, 0.988, 14.921], [-12.302, 4.074, 14.927], [-2.026, 5.207, 15.75], [-1.27, 2.152, 15.744], [-6.958, 0.629, 15.756], [-7.723, 3.711, 15.726], [-10.128, 1.396, 16.689], [-10.885, 4.476, 16.685], [-4.45, 2.929, 16.643], [-5.196, 6.006, 16.659], [-11.964, 2.528, 17.578], [-12.732, 5.625, 17.584], [-6.264, 4.083, 17.578], [-5.499, 1.014, 17.591], [-2.666, 1.799, 17.633], [-3.42, 4.821, 17.627], [-9.099, 3.318, 17.615], [-8.336, 0.246, 17.639], [-0.88, 0.618, 18.569], [-1.586, 3.705, 18.57], [-7.304, 2.168, 18.572], [-8.04, 5.228, 18.576], [-10.542, 2.927, 19.455], [-11.294, 5.989, 19.455], [-4.851, 4.469, 19.477], [-4.078, 1.378, 19.492]]}, "structure_relaxed_in_r2scan": {"lattice_angstrom": [[-1.519, 6.128, 0.0], [-12.153, 0.0, 0.0], [6.188, -1.891, 35.72]], "species": ["V", "V", "V", "V", "V", "V", "V", "V", "P", "P", "P", "P", "P", "P", "P", "P", "V", "V", "V", "V", "V", "V", "V", "V", "O", "O", "O", "O", "O", "O", "Ga", "Ga", "O", "O", "O", "Ga", "Ga", "O", "Ga", "Ga", "Ga", "Ga", "O", "O", "O", "O", "O", "O", "O", "O", "Ga", "Ga", "Ga", "Ga", "O", "O", "O", "O", "Ga", "Ga", "Ga", "Ga", "O", "O", "O", "O", "O", "O", "O", "O", "Ga", "Ga", "Ga", "Ga", "O", "O", "O", "O", "Ga", "Ga", "Ga", "Ga", "O", "O", "O", "O", "O", "O", "O", "O", "Ga", "Ga", "Ga", "Ga", "O", "O", "O", "O", "Ga", "Ga", "Ga", "Ga", "O", "O", "O", "O", "O", "O", "O", "O", "Ga", "Ga", "Ga", "Ga", "O", "O", "O", "O", "Ga", "Ga", "Ga", "Ga", "O", "O", "O", "O", "O", "O", "O", "O", "Ga", "Ga", "Ga", "Ga", "O", "O", "O", "O", "Ga", "Ga", "Ga", "Ga", "O", "O", "O", "O", "O", "O", "O", "O", "Ga", "Ga", "Ga", "Ga", "O", "O", "O", "O", "Ga", "Ga", "Ga", "Ga", "O", "O", "O", "O", "O", "O", "O", "O", "Ga", "Ga", "Ga", "Ga", "O", "O", "O", "O", "Ga", "Ga", "Ga", "Ga", "O", "O", "O", "O", "V", "V", "V", "V", "V", "P", "P", "P", "P", "P", "P", "P", "P", "V", "V", "V", "V", "V", "V", "V", "V", "P", "P", "P", "P", "P", "P", "P", "P", "V", "V", "V", "V", "V", "V", "V", "V", "P", "P", "P", "P", "P", "P", "P", "P"], "cartesian_positions_angstrom": [[-5.642, 2.91, -15.325], [-2.006, 0.636, -15.326], [-9.22, 5.276, -15.287], [-12.089, 4.472, -15.213], [-11.345, 1.396, -15.248], [-6.356, 6.042, -15.183], [-2.828, 3.707, -15.242], [-8.491, 2.166, -15.203], [-7.4, 4.115, -14.384], [-1.015, 2.557, -14.339], [-1.776, 5.595, -14.256], [-6.652, 1.034, -14.198], [-10.55, 4.914, -13.433], [-3.242, 0.338, -13.369], [-4.392, 3.293, -13.393], [-10.071, 1.691, -13.268], [-8.801, 3.53, -12.703], [-2.494, 2.486, -12.542], [-11.799, 3.231, -12.574], [-8.131, 0.708, -12.497], [-5.089, 1.138, -12.409], [-12.435, 5.678, -12.441], [-6.124, 4.799, -12.446], [-3.147, 4.987, -12.381], [-1.367, 3.997, -11.699], [-7.562, 4.01, -11.441], [-4.653, 0.064, -10.814], [-7.63, 0.309, -10.746], [-1.502, -0.004, -10.728], [-10.659, 0.042, -10.625], [-4.518, 3.563, -10.446], [-10.501, 3.416, -10.326], [-2.975, 2.315, -10.211], [-12.086, 2.317, -9.98], [-5.903, 2.282, -10.024], [-1.443, 3.326, -9.932], [-7.496, 3.166, -9.828], [-9.101, 2.326, -9.666], [-3.038, 0.406, -9.625], [-12.178, 0.44, -9.546], [-6.078, 0.397, -9.52], [-9.155, 0.422, -9.481], [-4.553, 4.681, -8.835], [-10.583, 4.684, -8.827], [-7.571, 4.676, -8.751], [-1.52, 4.688, -8.739], [-4.522, 0.621, -8.179], [-1.519, 0.651, -8.155], [-7.546, 0.619, -8.107], [-10.642, 0.604, -8.074], [-3.052, 4.87, -7.433], [-6.054, 4.869, -7.422], [-9.107, 4.847, -7.407], [-12.144, 4.874, -7.392], [-3.029, 2.931, -7.185], [-6.084, 2.928, -7.16], [-12.152, 2.949, -7.127], [-9.093, 2.95, -7.02], [-4.551, 1.95, -6.855], [-10.628, 1.964, -6.809], [-1.515, 1.949, -6.807], [-7.586, 1.929, -6.774], [-1.536, 5.216, -6.246], [-10.623, 5.223, -6.251], [-7.573, 5.232, -6.247], [-4.551, 5.213, -6.26], [-10.638, 1.5, -5.027], [-7.589, 1.476, -5.01], [-4.554, 1.522, -5.057], [-1.522, 1.502, -5.032], [-1.519, 4.751, -4.484], [-10.634, 4.751, -4.484], [-7.596, 4.751, -4.484], [-4.557, 4.751, -4.484], [-12.153, 3.757, -4.196], [-9.115, 3.757, -4.196], [-6.076, 3.757, -4.196], [-3.038, 3.757, -4.196], [-12.153, 1.848, -3.866], [-9.115, 1.848, -3.866], [-6.076, 1.848, -3.866], [-3.038, 1.848, -3.866], [-1.519, 6.085, -3.178], [-10.634, 6.085, -3.178], [-7.596, 6.085, -3.178], [-4.557, 6.085, -3.178], [-10.634, 2.013, -2.462], [-7.596, 2.013, -2.462], [-4.557, 2.013, -2.462], [-1.519, 2.013, -2.462], [-10.634, 0.123, -1.775], [-7.596, 0.123, -1.775], [-4.557, 0.123, -1.775], [-1.519, 0.123, -1.775], [-12.153, 4.341, -1.445], [-9.115, 4.341, -1.445], [-6.076, 4.341, -1.445], [-3.038, 4.341, -1.445], [-10.634, 3.348, -1.156], [-7.596, 3.348, -1.156], [-4.557, 3.348, -1.156], [-1.519, 3.348, -1.156], [-12.153, 0.476, -0.616], [-9.115, 0.476, -0.616], [-6.076, 0.476, -0.616], [-3.038, 0.476, -0.616], [-10.634, 2.88, 0.616], [-7.596, 2.88, 0.616], [-4.557, 2.88, 0.616], [-1.519, 2.88, 0.616], [-12.153, 0.008, 1.156], [-9.115, 0.008, 1.156], [-6.076, 0.008, 1.156], [-3.038, 0.008, 1.156], [-12.153, 5.143, 1.445], [-9.115, 5.143, 1.445], [-6.076, 5.143, 1.445], [-3.038, 5.143, 1.445], [-12.153, 3.233, 1.775], [-9.115, 3.233, 1.775], [-6.076, 3.233, 1.775], [-3.038, 3.233, 1.775], [-12.153, 1.343, 2.462], [-9.115, 1.343, 2.462], [-6.076, 1.343, 2.462], [-3.038, 1.343, 2.462], [-10.634, 3.399, 3.178], [-7.596, 3.399, 3.178], [-4.557, 3.399, 3.178], [-1.519, 3.399, 3.178], [-10.634, 1.509, 3.866], [-7.596, 1.509, 3.866], [-4.557, 1.509, 3.866], [-1.519, 1.509, 3.866], [-12.153, 5.727, 4.196], [-9.115, 5.727, 4.196], [-6.076, 5.727, 4.196], [-3.038, 5.727, 4.196], [-10.634, 4.734, 4.484], [-7.596, 4.734, 4.484], [-4.557, 4.734, 4.484], [-1.519, 4.734, 4.484], [-12.16, 1.854, 5.015], [-9.112, 1.86, 5.01], [-6.074, 1.867, 5.004], [-3.034, 1.853, 5.034], [-10.627, 4.247, 6.236], [-7.596, 4.288, 6.271], [-4.555, 4.279, 6.254], [-1.522, 4.293, 6.268], [-6.081, 1.356, 6.758], [-12.154, 1.374, 6.78], [-9.101, 1.371, 6.776], [-3.043, 1.402, 6.815], [-7.59, 0.385, 7.057], [-10.632, 0.416, 7.071], [-4.555, 0.412, 7.102], [-1.524, 0.442, 7.184], [-12.113, 4.662, 7.42], [-3.05, 4.644, 7.441], [-6.088, 4.634, 7.45], [-9.122, 4.622, 7.469], [-6.094, 2.683, 8.052], [-12.14, 2.714, 8.069], [-9.104, 2.675, 8.086], [-3.062, 2.724, 8.148], [-10.626, 4.775, 8.753], [-4.574, 4.783, 8.775], [-1.561, 4.807, 8.822], [-7.6, 4.74, 8.872], [-4.601, 2.788, 9.373], [-1.359, 3.022, 9.401], [-10.597, 2.79, 9.43], [-7.573, 2.762, 9.475], [-7.681, 0.874, 9.906], [-10.778, 0.928, 9.956], [-4.602, 0.88, 9.968], [-1.714, 1.417, 10.221], [-7.676, 6.015, 10.301], [-4.57, 5.959, 10.288], [-10.755, 5.968, 10.359], [-1.71, 6.099, 10.444], [-6.055, 3.133, 10.584], [-9.096, 3.136, 10.598], [-11.985, 3.394, 10.625], [-3.572, 3.2, 11.029], [-2.564, 1.856, 12.129], [-11.422, 4.214, 12.185], [-3.284, 4.807, 12.195], [-5.139, 2.869, 12.222], [-8.999, 3.524, 12.351], [-7.949, 5.611, 12.741], [-7.267, 1.881, 12.959], [-0.732, 0.673, 12.991], [-1.467, 3.688, 13.017], [-11.446, 5.992, 13.736], [-4.151, 1.367, 13.759], [-4.969, 4.538, 13.762], [-10.597, 2.905, 13.9], [-3.074, 3.335, 14.716], [-9.517, 4.9, 14.656], [-2.284, 0.272, 14.655], [-8.758, 1.826, 14.725], [-5.904, 2.572, 14.829], [-6.676, 5.663, 14.918], [-11.582, 1.012, 14.956], [-12.342, 4.105, 14.953], [-2.041, 5.242, 15.788], [-1.289, 2.181, 15.762], [-6.975, 0.666, 15.759], [-7.733, 3.738, 15.746], [-10.129, 1.442, 16.692], [-10.886, 4.511, 16.678], [-4.461, 2.956, 16.644], [-5.205, 6.047, 16.658], [-11.977, 2.567, 17.574], [-12.74, 5.663, 17.59], [-6.278, 4.134, 17.582], [-5.515, 1.037, 17.591], [-2.682, 1.846, 17.669], [-3.439, 4.843, 17.667], [-9.114, 3.344, 17.659], [-8.352, 0.296, 17.674], [-0.9, 0.653, 18.587], [-1.599, 3.746, 18.596], [-7.305, 2.206, 18.617], [-8.062, 5.262, 18.576], [-10.576, 2.964, 19.473], [-11.321, 6.019, 19.476], [-4.872, 4.501, 19.51], [-4.111, 1.428, 19.517]]}}], "notes_on_the_results": {"notes": ["in cell 1 the two interfaces together hold much more O than the semiconductor's formula gives, as the search could add and remove atoms; a real contact with less O to draw on could have another barrier", "at electron barriers under 0.31 eV the Fermi level is inside r²SCAN's own conduction band, whose electrons may hold the barrier up", "the search could add or remove atoms at the chemical potentials given, as if from a reservoir, and the interface energy includes what that gained; had the two crystals been their only source, with pure elements left over, the same cells would give 2.49 J/m², or less if those elements reacted in turn", "the valence edge is the highest level on the k-mesh, without spin–orbit coupling, so the gap and the hole barrier may be a little over this method's converged values"]}, "run_times": ["structure search with the learned potential PET-MAD, 3 runs (231 to 239 atoms): 861 to 1,243 s each on 16 vCPUs (AMD EPYC, Intel Xeon).", "r²SCAN relaxation, 3 runs (231 to 239 atoms): 596 to 652 s each on 16 vCPUs (Intel Xeon).", "r²SCAN single point (239 atoms): 2,625 s on 16 vCPUs (Intel Xeon).", "r²SCAN single point, 2 runs (231 to 232 atoms): 179 to 221 s each on 16 vCPUs (Intel Xeon)."]}